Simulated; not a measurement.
{"formula": "La2YAuTe5", "space_group": "Cmc2_1", "property": "effective masses", "method": {"name": "r²SCAN+rVV10 without spin–orbit coupling or phonons, as the bare bands' conductivity masses, averaged over each edge's carriers at 300 K", "program": "The DFT code and BoltzTraP2 26.3.1"}, "notes": ["A carrier's mass is the harmonic mean over directions.", "The distance to the next band is the least at one k-point, among the states within 0.1 eV of the edge.", "Spin–orbit coupling on its heavy atoms can change the masses markedly.", "The remaining notes are on the crystal's structure and ground state.", "The ground state's band edges weren't searched for again with spin–orbit coupling, so its gap with that may be too wide. The ground state's two gaps alone don't show whether spin–orbit coupling has inverted the bands.", "Without spin–orbit coupling, a narrow gap in r²SCAN+rVV10 of a compound of Sb, Te, Hg or Tl can be too wide as well as too narrow."], "caution": "Some of these results are doubtful; see the notes after them.", "structure": {"cell": {"a": 4.397, "b": 19.082, "c": 13.211}, "sites": [["La", "4a", 0, 0.1141, 0], ["La", "4a", 0, 0.1225, 0.378], ["Y", "4a", 0, 0.1889, 0.6788], ["Au", "4a", 0, 0.4278, 0.2328], ["Te", "4a", 0, 0.0386, 0.6217], ["Te", "4a", 0, 0.2904, 0.0184], ["Te", "4a", 0, 0.3043, 0.3454], ["Te", "4a", 0, 0.3533, 0.687], ["Te", "4a", 0, 0.4996, 0.9134]], "relaxed_in": "r²SCAN+rVV10", "starting_structure": "a calculated one from the Alexandria database"}, "values": {"electron_mass_mₑ": 0.48, "electron_masses_by_direction_mₑ": {"along a": 0.32, "along c": 0.56, "along b": 0.75}, "electron_density_of_states_mass_mₑ": 0.47, "effective_density_of_conduction_states_at_300_K_per_cm3": 8e+18, "conduction_bottom_at": "Γ", "distance_to_the_next_conduction_band_eV": 0.3, "hole_mass_mₑ": 0.28, "hole_masses_by_direction_mₑ": {"along a": 0.13, "along c": 0.56, "along b": 1.0}, "hole_density_of_states_mass_mₑ": 0.39, "effective_density_of_valence_states_at_300_K_per_cm3": 6.1e+18, "valence_top_at": "Γ", "distance_to_the_next_valence_band_eV": 0.49}, "ground_state": {"method": "r²SCAN+rVV10", "program": "dft", "energy_above_hull_meV_per_atom": 30, "magnetic_order": "none"}, "notes_on_the_results": {"notes": ["Spin–orbit coupling may invert these bands, which would make these masses false.", "The gap of these bands, 0.18 eV, is well under HSE06's with spin–orbit coupling, 0.40, so a light band's mass is probably too light."], "on_the_method": {"known_error": "These bands' gap is far from HSE06's, which our tests don't cover, and a light band's mass can then be off by a factor of two or more."}}, "run_times": {"this_property": ["r²SCAN+rVV10 single point with band energies, 6 runs (18 atoms, 80 k-points): from 30 s (bands at 28 k-points) to 2.1 min (bands at 320 k-points) on 16 vCPUs (AMD EPYC), summing to 8.7 min.", "BoltzTraP2, band interpolation and Boltzmann transport (18 atoms, 4 bands, 438 irreducible k-points): 9 s on 4 vCPUs (Intel Xeon).", "Together these used 2.3 vCPU-hours."]}}